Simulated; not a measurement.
{"formula": "La3Ta2N5S2", "space_group": "I4/mmm", "property": "infrared spectrum", "method": {"name": "r²SCAN, from the harmonic vibrations at Γ and the Born charges", "program": "dft", "known_error": "In our tests of r²SCAN on 200 measured infrared and Raman lines of 41 crystals, half of the frequencies were within 1.6% and nine in ten within 7%, soft ones worst, but no intensity was compared with a measurement."}, "notes": ["By symmetry, the optical modes are 4A1g + B1g + 5Eg, seen in Raman spectra alone; 5A2u + 6Eu, seen in infrared spectra alone; and B2u, seen in neither.", "Only a few kinds of bond are examined in naming a mode's motion, so it may also stretch others.", "The lines are at their harmonic, transverse frequencies, and a negative one is imaginary. Stability away from Γ wasn't calculated. Intensities are areas, averaged over directions and for a mole of the formula as it's written. A relative one has the largest as 100, and is null where symmetry forbids the line. Brackets give the direction of the field that is absorbed. Only the main shares of the kinetic energy are given.", "The values leave out spin–orbit coupling."], "caution": "Some of these results are doubtful; see the notes after them.", "structure": {"cell": {"a": 4.097, "c": 23.23}, "sites": [["La", "2a", 0, 0, 0], ["La", "4e", 0, 0, 0.1664], ["Ta", "4e", 0, 0, 0.416], ["N", "2b", 0, 0, 0.5], ["N", "8g", 0, 0.5, 0.0921], ["S", "4e", 0, 0, 0.298]], "relaxed_in": "r²SCAN", "starting_structure": "a calculated one from the Alexandria database"}, "values": {"infrared_active_lines": 11, "strongest_line_cm-1": null, "as_calculated_for_the_unstable_structure": {"strongest_line_cm-1": null, "its_intensity_km_per_mol": null, "total_intensity_km_per_mol": 36429, "highest_polar_longitudinal_frequency_cm-1": 979, "lines": [{"frequency_cm-1": -155, "symmetry": "Eu (⊥ c)", "relative_intensity": 100, "raman_active": false, "kinetic_energy": "N 76%", "motion": "stretches Ta–N"}, {"frequency_cm-1": -89, "symmetry": "Eg", "relative_intensity": null, "raman_active": true, "kinetic_energy": "N 58%, Ta 41%"}, {"frequency_cm-1": 67, "symmetry": "Eg", "relative_intensity": null, "raman_active": true, "kinetic_energy": "La 55%, Ta 29%"}, {"frequency_cm-1": 84, "symmetry": "Eu (⊥ c)", "relative_intensity": 5, "raman_active": false, "kinetic_energy": "La 80%, Ta 15%"}, {"frequency_cm-1": 92, "symmetry": "A2u (∥ c)", "relative_intensity": 3, "raman_active": false, "kinetic_energy": "La 66%, Ta 19%"}, {"frequency_cm-1": 122, "symmetry": "Eu (⊥ c)", "relative_intensity": 5, "raman_active": false, "kinetic_energy": "La 48%, Ta 31%"}, {"frequency_cm-1": 128, "symmetry": "A1g", "relative_intensity": null, "raman_active": true, "kinetic_energy": "La 86%"}, {"frequency_cm-1": 136, "symmetry": "Eg", "relative_intensity": null, "raman_active": true, "kinetic_energy": "La 37%, N 31%, Ta 30%"}, {"frequency_cm-1": 138, "symmetry": "A2u (∥ c)", "relative_intensity": 0, "raman_active": false, "kinetic_energy": "La 60%, Ta 28%"}, {"frequency_cm-1": 187, "symmetry": "A1g", "relative_intensity": null, "raman_active": true, "kinetic_energy": "Ta 85%"}, {"frequency_cm-1": 190, "symmetry": "Eu (⊥ c)", "relative_intensity": 5, "raman_active": false, "kinetic_energy": "S 76%, La 15%"}, {"frequency_cm-1": 198, "symmetry": "A2u (∥ c)", "relative_intensity": 12, "raman_active": false, "kinetic_energy": "S 54%, La 27%"}, {"frequency_cm-1": 208, "symmetry": "B2u", "relative_intensity": null, "raman_active": false, "kinetic_energy": "N 100%"}, {"frequency_cm-1": 214, "symmetry": "Eg", "relative_intensity": null, "raman_active": true, "kinetic_energy": "S 92%"}, {"frequency_cm-1": 243, "symmetry": "Eu (⊥ c)", "relative_intensity": 0, "raman_active": false, "kinetic_energy": "N 90%"}, {"frequency_cm-1": 260, "symmetry": "B1g", "relative_intensity": null, "raman_active": true, "kinetic_energy": "N 100%"}, {"frequency_cm-1": 289, "symmetry": "A1g", "relative_intensity": null, "raman_active": true, "kinetic_energy": "S 97%"}, {"frequency_cm-1": 405, "symmetry": "A2u (∥ c)", "relative_intensity": 5, "raman_active": false, "kinetic_energy": "N 75%, S 20%"}, {"frequency_cm-1": 483, "symmetry": "A1g", "relative_intensity": null, "raman_active": true, "kinetic_energy": "N 90%"}, {"frequency_cm-1": 574, "symmetry": "Eg", "relative_intensity": null, "raman_active": true, "kinetic_energy": "N 100%", "motion": "stretches Ta–N"}, {"frequency_cm-1": 589, "symmetry": "Eu (⊥ c)", "relative_intensity": 33, "raman_active": false, "kinetic_energy": "N 100%", "motion": "stretches Ta–N"}, {"frequency_cm-1": 929, "symmetry": "A2u (∥ c)", "relative_intensity": 13, "raman_active": false, "kinetic_energy": "N 98%", "motion": "stretches Ta–N"}]}}, "ground_state": {"method": "r²SCAN", "program": "dft", "energy_above_hull_meV_per_atom": 0, "magnetic_order": "none"}, "notes_on_the_results": {"notes": ["The mode at 155i cm⁻¹ would give the strongest line if its frequency were real. No line or strength counts as a value, since the structure is unstable.", "The Born charges, as means over directions and each element's atoms, are 4.20 for La, 9.01 for Ta, −4.97 for N and −2.89 for S. A line's dipole needn't follow from the mean Born charges, since their principal values run from 6.22 to 10.40 for Ta and from −8.34 to −2.84 for N.", "An imaginary frequency means that in r²SCAN the crystal would distort along that vibration. Moving the atoms along the vibration at 155i cm⁻¹ would lower the space group to Imm2 or Fmm2, or further, depending on how its components are combined.", "The remaining notes are on the crystal's structure and ground state.", "At its size, the gap in r²SCAN is typically 20 to 40% too narrow, by our tests, and can be under half the real one."]}, "run_times": {"this_property": ["r²SCAN DFPT Γ-point phonons, permittivity and Born charges with their ground state (12 atoms, 243 k-points, further k-points of its own for the field's response): 90 s on 16 vCPUs (Intel Xeon)."]}}